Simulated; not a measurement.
{"formula": "Na2PtO3", "space_group": "C2/c", "property": "band gap under pressure", "method": {"name": "r²SCAN, from cells of slightly less and more volume with the shape and atoms relaxed, at 0 K", "program": "dft", "known_error": "In our tests of r²SCAN on nine mostly stiff crystals without moments, the gap's dE/d ln V was on average 1.0 eV from the measured one and its dE/dP 7 meV per GPa, though a soft crystal's error per GPa can be many times that."}, "notes": ["The slopes leave out spin–orbit coupling, which can change them.", "The remaining notes are on the crystal's structure and ground state.", "A real form can lie above another if it is made at high pressure or temperature. DFT can also misrank two forms, as r²SCAN puts rutile above anatase, and hcp Co above bcc.", "In our tests on compounds of Rh, Ir, Pd, Pt or Au with oxygen or a halogen, the gap in r²SCAN was typically 30 to 50% narrower than HSE06's, which may itself be too wide."], "values": {"gap_slope_with_pressure_meV_per_GPa": 30.3, "gap_slope_with_log_volume_eV": -3.27, "least_direct_gap_slope_with_log_volume_eV": -2.96, "hydrostatic_bulk_modulus_GPa": 108}, "structure": {"cell": {"a": 5.432, "b": 9.411, "c": 10.655, "beta": 99.92}, "sites": [["Na", "4c", 0.25, 0.25, 0], ["Na", "4e", 0, 0.5848, 0.25], ["Na", "8f", 0.239, 0.4202, 0.4999], ["Pt", "4e", 0, 0.2506, 0.25], ["Pt", "4e", 0, 0.9176, 0.25], ["O", "8f", 0.1037, 0.0843, 0.1454], ["O", "8f", 0.1451, 0.2354, 0.6453], ["O", "8f", 0.1449, 0.4043, 0.1455]], "relaxed_in": "r²SCAN", "starting_structure": "a measured one from the Crystallography Open Database"}, "ground_state": {"method": "r²SCAN", "program": "dft", "energy_above_hull_meV_per_atom": 6, "band_gap_eV": 1.9, "band_gap_with_spin_orbit_eV": 1.88, "magnetic_order": "none"}, "notes_on_the_results": {"notes": ["With 2% less and more volume (steps of 0.02 in ln V), and the shape and atoms relaxed, the pressure changes by +2.26 and −2.06 GPa, which is a bulk modulus of 108 GPa. Each 1% of volume changes a by 0.26%, b by 0.25% and c by 0.48%, and the angles too.", "The r²SCAN gap changes by +66 meV when squeezed and by −65 meV when stretched, so dE/d ln V is −3.27 eV and dE/dP is 30.3 meV per GPa.", "The least direct gap changes by +60 meV when squeezed and by −59 meV when stretched, so its dE/d ln V is −2.96 eV and its dE/dP is 27.4 meV per GPa.", "The remaining notes are on the crystal's structure and ground state.", "The crystal lies 6 meV per atom above another structure of this formula, a measured one (COD 1539411) in space group Fddd."]}, "run_times": {"this_property": ["r²SCAN relaxation in a fixed cell, 5 runs (24 atoms, 144 k-points): from 66 s to 1.8 min (both of those: 4 steps) on 4 vCPUs (Intel Xeon), summing to 7.4 min.", "r²SCAN relaxation in a fixed cell, 2 runs (24 atoms, 144 k-points): 19 s (1 step) and 22 s (3 steps) on 16 vCPUs (Intel Xeon).", "r²SCAN single point with band energies, 3 runs (24 atoms, 40 k-points, bands at 63 k-points): 12 to 18 s each on 16 vCPUs (Intel Xeon), summing to 47 s.", "Together these used 53 vCPU-minutes."]}}